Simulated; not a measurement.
{"formula": "MgZr2Au6", "space_group": "C2/m", "property": "Bader charges", "method": {"name": "r²SCAN, with Bader's analysis of the density", "program": "our DFT code", "known_error": "In our tests on over 100 crystals, our DFT code's and VASP's mean charges of an element differed by 0.01 e in the median, and by about 0.3 e at most, in perchlorates, where our DFT code's match a calculation with all the electrons."}, "notes": ["Sites are numbered by element in the order of the structure's list, and are given only where an element's atoms differ by 0.05 e or more.", "A Bader charge is not an oxidation state: in a salt it's usually smaller, and in an alloy it also counts how the atoms share the space.", "Our own script averages the atoms' charges, and gives any maximum of the density on a bond between two like atoms of a non-metal or metalloid to those atoms.", "Electrons between the atoms, as in an electride, count as an atom's unless the density has a maximum there.", "The values leave out spin–orbit coupling."], "structure": {"cell": {"a": 4.99, "b": 15.333, "c": 5.003, "beta": 119.56}, "sites": [["Mg", "2a", 0, 0, 0], ["Zr", "4h", 0, 0.1624, 0.5], ["Au", "4i", 0.331, 0, 0.6717], ["Au", "8j", 0.1672, 0.3334, 0.8318]], "relaxed_in": "r²SCAN", "starting_structure": "a calculated one from the Alexandria database"}, "values": {"mean_charges_e": {"Mg": 1.64, "Zr": 1.83, "Au": -0.88}, "charges_of_unlike_sites_e": {"Au1": -0.84, "Au2": -0.9}, "mean_basin_volumes_Å3": {"Mg": 5.7, "Zr": 13.2, "Au": 22.4}}, "ground_state": {"method": "r²SCAN", "program": "our DFT code", "energy_above_hull_meV_per_atom": 35, "magnetic_order": "none"}, "run_times": {"this_property": ["Our DFT code, r²SCAN single point with Bader charges (9 atoms, 600 k-points): 16 s on 16 vCPUs (AMD EPYC)."]}}